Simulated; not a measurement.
{"formula": "Au6ZnGe2", "space_group": "C2/m", "property": "Bader charges", "method": {"name": "r²SCAN, with Bader's analysis of the density", "program": "our DFT code", "known_error": "In our tests on over 100 crystals, our DFT code's and VASP's mean charges of an element differed by 0.01 e in the median, and by about 0.3 e at most, in perchlorates, where our DFT code's match a calculation with all the electrons."}, "notes": ["Sites are numbered by element in the order of the structure's list, and are given only where an element's atoms differ by 0.05 e or more.", "A Bader charge is not an oxidation state: in a salt it's usually smaller, and in an alloy it also counts how the atoms share the space.", "Our own script averages the atoms' charges, and gives any maximum of the density on a bond between two like atoms of a non-metal or metalloid to those atoms.", "Electrons between the atoms, as in an electride, count as an atom's unless the density has a maximum there.", "The values leave out spin–orbit coupling."], "values": {"mean_charges_e": {"Au": -0.28, "Zn": 0.64, "Ge": 0.52}, "charges_of_unlike_sites_e": {"Au1": -0.23, "Au2": -0.35, "Au3": -0.26}, "mean_basin_volumes_Å3": {"Au": 20.0, "Zn": 11.9, "Ge": 15.6}}, "structure": {"cell": {"a": 11.574, "b": 4.738, "c": 7.495, "beta": 127.41}, "sites": [["Au", "4i", 0.1589, 0, 0.8439], ["Au", "4i", 0.3111, 0, 0.3448], ["Au", "4i", 0.4734, 0, 0.1549], ["Zn", "2a", 0, 0, 0], ["Ge", "4i", 0.137, 0, 0.4626]], "relaxed_in": "r²SCAN", "starting_structure": "a calculated one from the Alexandria database"}, "ground_state": {"method": "r²SCAN", "program": "our DFT code", "energy_above_hull_meV_per_atom": 101, "magnetic_order": "none"}, "run_times": {"this_property": ["Our DFT code, r²SCAN single point with Bader charges (9 atoms, 576 k-points): 19 s on 16 vCPUs (Intel Xeon)."]}}